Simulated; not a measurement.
{"formula": "KGaSi", "space_group": "P-6m2", "property": "band gap", "method": {"name": "HSE06, without phonons or spin–orbit coupling, but for the values that name the coupling", "program": "dft", "known_error": "In our tests on 27 semiconductors to which it gave under 1 eV, HSE06 missed the measured gap by 0.2 eV on average."}, "notes": ["In our tests on 16 gaps under 4 eV, HSE06 with the coupling was 0.2 eV narrower than measured on average, and it can be 1 eV narrower in an ionic crystal."], "values": {"band_gap_eV": 0.53, "gap_type": "indirect", "valence_top_at": "K", "conduction_bottom_at": "L", "least_direct_gap_eV": 0.96, "least_direct_gap_at": "H", "band_gap_with_spin_orbit_eV": 0.48}, "structure": {"cell": {"a": 4.147, "c": 5.444}, "sites": [["K", "1a", 0, 0, 0], ["Ga", "1d", "1/3", "2/3", 0.5], ["Si", "1f", "2/3", "1/3", 0.5]], "relaxed_in": "r²SCAN", "starting_structure": "a calculated one from the Alexandria database"}, "ground_state": {"method": "r²SCAN", "program": "dft", "energy_above_hull_meV_per_atom": 0, "band_gap_eV": 0.33, "magnetic_order": "none"}, "notes_on_the_results": {"notes": ["The gap with spin–orbit coupling is HSE06's, less the 0.05 eV that the coupling takes from the gap in r²SCAN on this structure."]}, "run_times": {"this_property": ["HSE06 single point with band energies (3 atoms, 245 k-points, bands at 6 k-points): 16 s on 16 vCPUs (Intel Xeon).", "r²SCAN+SOC single point with band energies (3 atoms, 245 k-points, with a search for the band edges over many further k-points): 13 s on 4 vCPUs (Intel Xeon).", "Together these used 5.1 vCPU-minutes.", "Of these, the runs added for a study of the band edges with spin–orbit coupling (methods run: r²SCAN+SOC) used 52 vCPU-seconds.", "A calculation may also rest on runs that weren't added for it."]}}